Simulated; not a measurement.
{"formula": "CdSe6Br2", "space_group": "C2/m", "property": "effective masses", "method": {"name": "r²SCAN+rVV10 without spin–orbit coupling or phonons, as the bare bands' conductivity masses, averaged over each edge's carriers at 300 K", "program": "The DFT code and BoltzTraP2 26.3.1", "known_error": "In our tests against HSE06 with spin–orbit coupling, r²SCAN's mean masses were 8% off for the electrons of 12 semiconductors and 13% off for the holes of nine, which were mostly too light."}, "notes": ["A carrier's mass is the harmonic mean over directions.", "The distance to the next band is the least at one k-point, among the states within 0.1 eV of the edge.", "Coordinates of k are in the reciprocal axes of the conventional cell.", "The remaining notes are on the crystal's structure and ground state.", "The gap in r²SCAN+rVV10 is typically 20 to 30% too narrow, by our tests."], "values": {"electron_mass_mₑ": 0.64, "electron_masses_by_direction_mₑ": {"along b": 0.41, "at 11° from [10−1]": 0.52, "at 31° from [101]": 3.2}, "electron_mass_within_layers_mₑ": 0.9, "electron_density_of_states_mass_mₑ": 1.3, "effective_density_of_conduction_states_at_300_K_per_cm3": 3.6e+19, "conduction_bottom_at": "near k = (0.72, 0, −0.2)", "distance_to_the_next_conduction_band_eV": 0.55, "hole_mass_mₑ": 2.9, "hole_masses_by_direction_mₑ": {"at 25° from the normal to the ab plane": 2.1, "along b": 3.0, "at 2° from [10−1]": 4.9}, "hole_mass_within_layers_mₑ": 2.9, "hole_density_of_states_mass_mₑ": 4.6, "effective_density_of_valence_states_at_300_K_per_cm3": 2.4e+20, "valence_top_at": "near k = (0.08, 1, −0.19)", "distance_to_the_next_valence_band_eV": 0.33}, "structure": {"cell": {"a": 9.142, "b": 13.301, "c": 4.133, "beta": 98.39}, "sites": [["Cd", "2a", 0, 0, 0], ["Se", "4i", 0.3074, 0, 0.1785], ["Se", "8j", 0.127, 0.3562, 0.1074], ["Br", "4h", 0, 0.1423, 0.5]], "relaxed_in": "r²SCAN+rVV10", "starting_structure": "a calculated one from the Alexandria database"}, "ground_state": {"method": "r²SCAN+rVV10", "program": "dft", "energy_above_hull_meV_per_atom": 41, "magnetic_order": "none"}, "run_times": {"this_property": ["r²SCAN+rVV10 single point with band energies, 5 runs (9 atoms, 45 k-points): from 8 s (bands at 78 k-points) to 28 s (bands at 320 k-points) on 16 vCPUs (Intel Xeon), summing to 79 s.", "r²SCAN+rVV10 single point with band energies (9 atoms, 45 k-points, bands at 2 k-points): 15 s on 4 vCPUs (Intel Xeon).", "BoltzTraP2, band interpolation and Boltzmann transport (9 atoms, 3 bands, 564 irreducible k-points): 9 s on 4 vCPUs (AMD EPYC).", "Together these used 23 vCPU-minutes."]}}